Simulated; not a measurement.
{"formula": "CoNb2Se6", "space_group": "C2/m", "property": "electric field gradients and quadrupole couplings", "method": {"name": "r²SCAN+rVV10", "program": "dft", "known_error": "In our tests on 74 crystals, none a known magnet or with a U, 83 quadrupole couplings lay typically 10% from the measured ones, but small ones can be far off, and in four salts with nearly degenerate d orbitals Fe's Mössbauer splittings were mostly 1.6 to 3 times too large."}, "notes": ["The gradients are for atoms at rest. Vzz is the tensor's principal value of largest size. A coupling is the size of eQVzz/h, for the isotope's tabulated quadrupole moment Q (Stone, IAEA, INDC(NDS)-0833, 2021). A site's number counts its element's sites in the structure's order.", "The gradients are those of the magnetic state, whose order, uneven filling of the orbitals or slight distortion can give a site a gradient or an asymmetry that the structure's symmetry forbids. Where it makes a site's atoms differ, the largest is given. An NQR line leaves out the hyperfine field of that order, which would split it.", "The remaining notes are on the crystal's structure and ground state.", "Without a U, r²SCAN+rVV10 can turn an insulating sulfide or selenide with moments into a metal, as r²SCAN did GaV₄S₈ in our tests, though most such metals had no gap in HSE06 either.", "r²SCAN+rVV10 can give a metal moments that are too large, or that the real one lacks, and can choose the wrong order."], "caution": "Some of these results are doubtful; see the notes after them.", "values": {"sites": {"Co": {"Vzz_1e21_V_per_m2": -5.66, "asymmetry": 0.28, "isotope": "59Co", "quadrupole_coupling_size_MHz": 57.5, "highest_NQR_line_MHz": 12.2}, "Nb": {"Vzz_1e21_V_per_m2": 2.53, "asymmetry": 0.22, "Vzz_axis": "at 80° to its shortest bond (to Se)", "isotope": "93Nb", "quadrupole_coupling_size_MHz": 19.6, "highest_NQR_line_MHz": 3.25}, "Se1": {"Vzz_1e21_V_per_m2": -13.4, "asymmetry": 0.37}, "Se2": {"Vzz_1e21_V_per_m2": 8.11, "asymmetry": 0.23}, "Se3": {"Vzz_1e21_V_per_m2": -3.63, "asymmetry": 0.43}}}, "structure": {"cell": {"a": 12.656, "b": 3.387, "c": 10.391, "beta": 118.04}, "sites": [["Co", "2a", 0, 0, 0], ["Nb", "4i", 0.3232, 0, 0.7134], ["Se", "4i", 0.0014, 0, 0.2257], ["Se", "4i", 0.2076, 0, 0.1171], ["Se", "4i", 0.3415, 0, 0.4619]], "relaxed_in": "r²SCAN+rVV10", "starting_structure": "a calculated one from the Alexandria database"}, "ground_state": {"method": "r²SCAN+rVV10", "program": "dft", "energy_above_hull_meV_per_atom": 60, "magnetic_order": "antiferromagnetic", "kind_of_order_is_decided_in_this_method": false}, "notes_on_the_results": {"notes": ["By Löwdin's projections, Nb's d orbitals hold 4.04 electrons, and dxy + dx²−y² − (dxz + dyz)/2 − dz² is +0.08, with z along the axis of Vzz. These counts move charge from anions to cations, so they compare only between sites with like neighbours, and to about 0.03 electron. A positive imbalance makes Vzz more positive, but uneven p orbitals, which aren't counted, often outweigh it.", "At Co, Se1, Se2 and Se3, a coarser mesh of k-points may change the gradient by up to a quarter, or by 0.04 × 10²¹ V/m² where it is small.", "The remaining notes are on the crystal's structure and ground state.", "The magnetic order is undecided, since the lowest states are too close to rank with confidence."]}, "run_times": {"this_property": ["r²SCAN+rVV10 single point with electric field gradients, with its SCF unconverged, 2 runs (18 atoms, spin-polarised): 6.6 min (240 k-points) and 13 min (540 k-points) on 16 vCPUs (AMD EPYC).", "r²SCAN+rVV10 single point with electric field gradients, 2 runs (18 atoms, spin-polarised): 3.2 min (240 k-points) and 5.5 min (540 k-points) on 16 vCPUs (AMD EPYC).", "r²SCAN+rVV10 single point, with its SCF unconverged (18 atoms, 320 k-points, spin-polarised): 8.7 min on 16 vCPUs (AMD EPYC).", "r²SCAN+rVV10 single point (18 atoms, 320 k-points, spin-polarised): 27 min on 32 vCPUs (AMD EPYC).", "Together these used 24 vCPU-hours."]}}